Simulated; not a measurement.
{"formula": "La6P2Te3S", "space_group": "C2/m", "property": "band gap", "method": {"name": "HSE06, without phonons or spin–orbit coupling, but for the values that name the coupling", "program": "dft", "known_error": "In our tests HSE06 closed several narrow gaps, of up to 0.3 eV, and an optical one of 0.75 eV. A zero can also be false where the real crystal has a lower symmetry."}, "notes": ["The calculation keeps the crystal's symmetry, so it could miss a gap that needs orbitals or charges to order, or atoms to pair."], "structure": {"cell": {"a": 19.37, "b": 4.34, "c": 8.921, "beta": 105.58}, "sites": [["La", "4i", 0.1597, 0, 0.6036], ["La", "4i", 0.1744, 0, 0.0643], ["La", "4i", 0.4916, 0, 0.268], ["P", "4i", 0.3337, 0, 0.1677], ["Te", "2a", 0, 0, 0], ["Te", "4i", 0.3336, 0, 0.6662], ["S", "2c", 0, 0, 0.5]], "relaxed_in": "r²SCAN+rVV10", "starting_structure": "a calculated one from the Alexandria database"}, "values": {"band_gap_eV": 0.0, "band_gap_with_spin_orbit_eV": 0.0}, "ground_state": {"method": "r²SCAN+rVV10", "program": "dft", "energy_above_hull_meV_per_atom": 1, "band_gap_eV": 0.0, "band_gap_with_spin_orbit_eV": 0.0, "magnetic_order": "none"}, "notes_on_the_results": {"notes": ["When HSE06 is made self-consistent with spin–orbit coupling, there is still no gap."]}, "run_times": {"this_property": ["HSE06 single point with band energies (12 atoms, 36 k-points, bands at 9 k-points): 36 s on 16 vCPUs (AMD EPYC).", "r²SCAN+SOC single point with band energies (12 atoms, 96 k-points, with a search for the band edges over many further k-points): 62 s on 16 vCPUs (AMD EPYC).", "HSE06+SOC single point with band energies (12 atoms, 36 k-points, bands at 4 k-points): 2.6 min on 32 vCPUs (AMD EPYC).", "r²SCAN single point (12 atoms, 24 k-points): 13 s on 4 vCPUs (AMD EPYC).", "r²SCAN single point (12 atoms, 288 k-points): 19 s on 16 vCPUs (AMD EPYC).", "r²SCAN single point with band energies (12 atoms, 135 k-points, bands at 196 k-points): 23 s on 16 vCPUs (AMD EPYC).", "Together these used 2.0 vCPU-hours."]}}